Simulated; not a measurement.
{"formula": "ZrS2", "space_group": "P-3m1", "property": "a first look at the phonon spectrum and its stability", "method": {"name": "harmonic phonons in a learned potential, starting from the crystal as relaxed in r²SCAN+rVV10", "program": "the learned potential PET-MAD", "settings": {"potential": "PET-MAD"}, "run_in": "PET-MAD", "by_quantity": ["standard entropy: PET-MAD, harmonic, on a structure that the potential relaxed and DFT didn't, at 298 K", "heat capacity: PET-MAD, harmonic, at constant volume, on a structure that the potential relaxed and DFT didn't, at 298 K", "highest phonon at Γ without LO–TO splitting: PET-MAD, harmonic, on a structure that the potential relaxed and DFT didn't"], "in_general": "The potential, and not DFT, relaxes the crystal. Force constants come from moving each atom in a supercell. A potential has no electric fields or spins, so the LO–TO splitting is missing. In PET-MAD, 14 of 217 non-magnetic crystals known at room temperature have imaginary modes, and nine in ten of the stable ones' entropies lie within 8% of measured ones (CRC Handbook; Robie and Hemingway, 1995). The potential gives the forces, and no DFT is run. Our own scripts relax the crystal, and find the force constants and frequencies at the calculated wavevectors. phonopy interpolates, and the scripts sum over its modes.", "caveats": ["The potential has no electric fields, so a polar insulator's LO–TO splitting is missing, and the top of its spectrum may be too low. PET-MAD learned no dispersion forces, so the low modes that move whole layers, chains or molecules are unsure."]}, "notes": ["Harmonic phonons in the learned potential PET-MAD, which learned r²SCAN, from moving each atom in a supercell at least 17 Å across. The potential itself relaxed the crystal, to 23.65 Å³ per atom, and every value here is for that structure, which DFT didn't relax. The potential has no electric fields, so a polar insulator's LO–TO splitting is missing, and the top of its spectrum may be too low. PET-MAD learned no dispersion forces, so the low modes that move whole layers, chains or molecules are unsure.", "Dispersion: every mode's frequency in cm⁻¹ along three lines from Γ, in the reciprocal axes of the conventional cell, up to the wave that doubles the primitive cell. A point with * is interpolated."], "caution": "Some of these results are doubtful; see the notes after them.", "structure": {"cell": {"a": 3.674, "c": 5.86}, "sites": [["Zr", "1a", 0, 0, 0], ["S", "2d", "1/3", "2/3", 0.2462]], "relaxed_in": "r²SCAN+rVV10", "starting_structure": "a calculated one from the Materials Project"}, "values": {"has_no_imaginary_phonon_by_a_learned_potential": true, "lowest_optical_phonon_at_Γ_(negative_if_imaginary)_by_a_learned_potential_in_cm⁻¹": 166, "highest_phonon_at_Γ_without_the_LO_shift_by_a_learned_potential_in_cm⁻¹": 322, "lowest_phonon_among_the_waves_that_double_the_cell_(negative_if_imaginary)_by_a_learned_potential_in_cm⁻¹": 26, "most_imaginary_phonon_(negative_or_0_if_there_is_none)_by_a_learned_potential_in_cm⁻¹": 0, "top_of_the_phonon_spectrum_by_a_learned_potential_in_cm⁻¹": 345, "mean_phonon_frequency_by_a_learned_potential_in_cm⁻¹": 215, "ratio_of_the_lowest_phonon_gap's_upper_edge_to_its_lower_(1_if_there_is_no_gap)_by_a_learned_potential": 1, "zero-point_energy_by_a_learned_potential_in_meV_per_atom": 39.9, "vibrational_entropy_at_298_K_by_a_learned_potential_in_J/(K·mol_of_atoms)": 28.5, "harmonic_heat_capacity_at_298_K_by_a_learned_potential_in_J/(K·mol_of_atoms)": 22.6}, "notes_on_the_results": {"notes": ["Stability: no mode is imaginary at the wavevectors that were calculated. Between them the interpolation dips to 10i cm⁻¹ in a few modes, which is probably its own error. A weak instability to a uniform strain can be missed.", "At Γ the optical modes are at 166 (×2), 255 (×2), 313 and 322 cm⁻¹. The whole spectrum's top is 345 cm⁻¹.", "On the zone's boundary, where a wave doubles the cell, the lowest mode at each point is 26 cm⁻¹ at A, 69 cm⁻¹ at L and 74 cm⁻¹ at M. The softest has 60% of its kinetic energy on Zr and 40% on S, and moves the atoms mostly perpendicular to c.", "The spectrum has no gap wider than 6 cm⁻¹.", "The mean frequency is 215 cm⁻¹. By element it is 152 for Zr and 246 for S. At 298 K the root-mean-square displacement along one axis, averaged over all directions, is 0.123 Å for Zr and 0.119 Å for S. No displacement here counts as a value, and each may be far off, since they rest on the longest waves, which the interpolation makes too soft.", "The zero-point energy is 39.9 meV per atom, and the vibrational free energy, with it, is −3 meV per atom at 298 K, −121 at 600 K and −336 at 1000 K. At 298 K the entropy is 28.5 and the heat capacity at constant volume 22.6 J/(K·mol of atoms), which is 90% of 3R. These leave out anharmonicity, thermal expansion and any part of the electrons or spins.", "Along (ζ, 0, 0), ζ = 0: 0 (×3), 166 (×2), 255 (×2), 313, 322; ζ = 1/8*: 1, 46, 75, 175, 252, 257, 273, 311, 314; ζ = 1/4*: 46, 81, 142, 188, 245, 253, 289, 306, 343; ζ = 3/8*: 69, 100, 178, 201, 239, 242, 270, 308, 334; ζ = 1/2: 74, 106, 181, 207, 237, 248, 264, 321, 322.", "Along (ζ, ζ, 0), ζ = 0: as above; ζ = 1/6: 56, 95, 155, 205, 245, 246, 289, 303, 337; ζ = 1/4*: 74, 134, 183, 230, 233, 240, 284, 300, 319; ζ = 1/3: 77, 175 (×2), 228, 242 (×2), 289 (×2), 312; ζ = 1/2: 74, 106, 181, 207, 237, 248, 264, 321, 322.", "Along (0, 0, ζ), ζ = 0: as above; ζ = 1/8*: 14 (×2), 17, 172 (×2), 252 (×2), 312, 326; ζ = 1/4*: 22 (×2), 36, 179 (×2), 248 (×2), 311, 335; ζ = 3/8*: 25 (×2), 53, 173 (×2), 250 (×2), 309, 342; ζ = 1/2: 26 (×2), 60, 166 (×2), 252 (×2), 309, 345."], "on_the_method": {"caveats": ["Stability: no mode is imaginary at the wavevectors that were calculated. Between them the interpolation dips to 10i cm⁻¹ in a few modes, which is probably its own error."]}}, "run_times": {"this_calculation": ["The learned potential PET-MAD, relaxation, and finite-displacement phonons in a supercell (216 atoms, 18 displacements): 18 s on 4 vCPUs (AMD EPYC).", "phonopy, phonon spectrum and thermal properties from given force constants (3 atoms): 1 s on 4 vCPUs (AMD EPYC).", "phonopy, phonon dispersion from given force constants (3 atoms): 2 s on 4 vCPUs (AMD EPYC).", "Together these used 84 vCPU-seconds."]}}